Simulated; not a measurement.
{"formula": "YNi2CuGa4", "space_group": "R-3m", "property": "Bader charges", "method": {"name": "r²SCAN, with Bader's analysis of the density", "program": "our DFT code", "known_error": "In our tests on over 100 crystals, our DFT code's and VASP's mean charges of an element differed by 0.01 e in the median, and by about 0.3 e at most, in perchlorates, where our DFT code's match a calculation with all the electrons."}, "notes": ["Sites are numbered by element in the order of the structure's list, and are given only where an element's atoms differ by 0.05 e or more.", "A Bader charge is not an oxidation state: in a salt it's usually smaller, and in an alloy it also counts how the atoms share the space.", "Our own script averages the atoms' charges, and gives any maximum of the density on a bond between two like atoms of a non-metal or metalloid to those atoms.", "Electrons between the atoms, as in an electride, count as an atom's unless the density has a maximum there."], "structure": {"cell": {"a": 4.064, "c": 25.638}, "sites": [["Y", "3a", 0, 0, 0], ["Ni", "6c", 0, 0, 0.2333], ["Cu", "3b", 0, 0, 0.5], ["Ga", "6c", 0, 0, 0.1295], ["Ga", "6c", 0, 0, 0.4031]], "relaxed_in": "r²SCAN", "starting_structure": "a calculated one from the Alexandria database"}, "values": {"mean_charges_e": {"Y": 1.66, "Ni": -0.53, "Cu": -0.15, "Ga": -0.11}, "charges_of_unlike_sites_e": {"Ga1": 0.21, "Ga2": -0.44}, "mean_basin_volumes_Å3": {"Y": 16.4, "Ni": 14.7, "Cu": 11.9, "Ga": 16.2}}, "ground_state": {"method": "r²SCAN", "program": "our DFT code", "energy_above_hull_meV_per_atom": 102, "magnetic_order": "none"}, "run_times": {"this_property": ["Our DFT code, r²SCAN single point with Bader charges (8 atoms, 800 k-points): 44 s on 4 vCPUs (Intel Xeon)."]}}